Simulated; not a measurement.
{"formula": "Ba2VN3", "space_group": "Cmcm", "property": "electric field gradients and quadrupole couplings", "method": {"name": "r²SCAN", "program": "dft", "known_error": "In our tests on 74 crystals, 83 quadrupole couplings of various elements lay typically 10% from the measured ones, and within 25% four times in five, though small ones can be far off."}, "notes": ["The gradients are for atoms at rest. Vzz is the tensor's principal value of largest size. A coupling is the size of eQVzz/h, for the isotope's tabulated quadrupole moment Q (Stone, IAEA, INDC(NDS)-0833, 2021). A site's number counts its element's sites in the structure's order.", "The remaining notes are on the crystal's structure and ground state.", "The gap in r²SCAN is typically 20 to 30% too narrow, by our tests."], "caution": "The crystal's structure or ground state is in some doubt; see the notes after the results.", "structure": {"cell": {"a": 12.032, "b": 6.5, "c": 5.849}, "sites": [["Ba", "8g", 0.1498, 0.272, 0.25], ["V", "4c", 0, 0.8258, 0.25], ["N", "4a", 0, 0, 0], ["N", "8g", 0.1256, 0.6825, 0.25]], "relaxed_in": "r²SCAN", "starting_structure": "a guess, made by putting other elements into another crystal's structure, and relaxing or resizing it with learned potentials"}, "values": {"sites": {"Ba": {"Vzz_1e21_V_per_m2": 9.79, "asymmetry": 0.34, "isotope": "137Ba", "quadrupole_coupling_size_MHz": 55.8, "highest_NQR_line_MHz": 28.5}, "V": {"Vzz_1e21_V_per_m2": -5.02, "asymmetry": 0.3, "Vzz_axis": "along a", "isotope": "51V", "quadrupole_coupling_size_MHz": 6.32, "highest_NQR_line_MHz": 1.34}, "N1": {"Vzz_1e21_V_per_m2": 2.65, "asymmetry": 0.06, "isotope": "14N", "quadrupole_coupling_size_MHz": 1.31, "highest_NQR_line_MHz": 1.0}, "N2": {"Vzz_1e21_V_per_m2": -2.19, "asymmetry": 0.7, "isotope": "14N", "quadrupole_coupling_size_MHz": 1.08, "highest_NQR_line_MHz": 1.0}}}, "ground_state": {"method": "r²SCAN", "program": "dft", "energy_above_hull_meV_per_atom": 66, "magnetic_order": "none"}, "notes_on_the_results": {"notes": ["By Löwdin's projections, V's d orbitals hold 3.53 electrons, and dxy + dx²−y² − (dxz + dyz)/2 − dz² is −0.21, with z along the axis of Vzz. These counts move charge from anions to cations, so they compare only between sites with like neighbours, and to about 0.03 electron. A positive imbalance makes Vzz more positive, but uneven p orbitals, which aren't counted, often outweigh it.", "The remaining notes are on the crystal's structure and ground state.", "The crystal lies 66 meV per atom above another structure of this formula, one from the Materials Project in space group Cmce."]}, "run_times": {"this_property": ["r²SCAN single point with electric field gradients (12 atoms, 200 k-points): 17 s on 4 vCPUs (AMD EPYC).", "r²SCAN single point (12 atoms, 200 k-points): 19 s on 4 vCPUs (AMD EPYC).", "Together these used 2.4 vCPU-minutes."]}}